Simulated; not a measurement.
{"formula": "YWB4", "space_group": "Pbam", "property": "relaxed structure and formation energy", "method": {"name": "r²SCAN", "program": "dft", "known_error": "On alloys and other crystals with few anions or none in our tests, it missed measured formation enthalpies by 0.05 eV per atom and volumes by 1.5% on average."}, "notes": ["A learned potential took the relaxation's first steps, and DFT finished it. No distortion of lower symmetry was looked for, except any that an order of spins or orbitals brings, so the crystal may be unstable against one.", "The values with spin–orbit coupling rest on a further run, with no atom moved. All the others leave it out.", "The hull is built from a list of measured and predicted phases of these elements, in the same method. Most of those were relaxed by a learned potential and then loosely by DFT, which in a few left the potential's cell as it was.", "In our tests the cohesive energies of 22 transition metals missed by 0.4 eV per atom on average, and a compound carries its elements' errors in proportion.", "A label such as B1 counts that element's sites, in the structure's order.", "Our list of phases has no other structure of this formula, so none was compared.", "In an intermetallic compound, boride, carbide or silicide of a transition metal, the gap in r²SCAN can be too wide as well as too narrow."], "caution": "Some of these results are doubtful; see the notes after them.", "structure": {"cell": {"a": 6.03, "b": 11.652, "c": 3.62}, "sites": [["Y", "4g", 0.1272, 0.1494, 0], ["W", "4g", 0.1297, 0.4161, 0], ["B", "4h", 0.024, 0.693, 0.5], ["B", "4h", 0.1136, 0.5472, 0.5], ["B", "4h", 0.1341, 0.9681, 0.5], ["B", "4h", 0.214, 0.8139, 0.5]], "relaxed_in": "r²SCAN", "before_relaxation": {"source": "a calculated one from the Materials Project", "space_group": "Pbam", "cell": {"a": 6.047, "b": 11.686, "c": 3.631}, "sites": [["Y", "4g", 0.1269, 0.1498, 0], ["W", "4g", 0.1305, 0.4158, 0], ["B", "4h", 0.0241, 0.6931, 0.5], ["B", "4h", 0.114, 0.5472, 0.5], ["B", "4h", 0.1336, 0.9678, 0.5], ["B", "4h", 0.2135, 0.8136, 0.5]]}}, "values": {"formation_energy_eV_per_atom": -0.636, "energy_above_hull_meV_per_atom": 0, "cohesive_energy_eV_per_atom": 6.78, "band_gap_eV": 0.29, "gap_is_direct": false, "least_direct_gap_eV": 0.43, "density_g_per_cm3": 8.25, "volume_Å3_per_atom": 10.6, "magnetic_order": "none", "formation_energy_with_spin_orbit_eV_per_atom": -0.627, "band_gap_with_spin_orbit_eV": 0.3, "least_direct_gap_with_spin_orbit_eV": 0.43, "dimensions_of_bonding": 3, "is_polar": false, "nearest_neighbours_Å": {"B–B": 1.76, "W–B": 2.36, "Y–B": 2.67}, "neighbours": {"Y": "14 B at 2.67 to 2.82 Å, 4 W at 3.09 to 3.12 Å and 2 Y at 3.62 Å", "W": "10 B at 2.36 to 2.40 Å, 1 W at 2.50 Å and 4 Y at 3.09 to 3.12 Å", "B1": "3 B (1 at 1.78, 1 at 1.82 and 1 at 1.87 Å), 2 W at 2.40 Å and 4 Y (2 at 2.73 and 2 at 2.82 Å)", "B2": "3 B (1 at 1.76 and 2 at 1.78 Å), 4 W at 2.37 Å and 2 Y at 2.67 Å", "B3": "3 B (2 at 1.78 and 1 at 1.86 Å), 2 W at 2.38 Å and 4 Y (2 at 2.76 and 2 at 2.78 Å)", "B4": "3 B (1 at 1.82, 1 at 1.86 and 1 at 1.87 Å), 2 W at 2.36 Å and 4 Y (2 at 2.77 and 2 at 2.81 Å)"}, "lowest_mixture_of_other_formulas": [{"formula": "YB4", "space_group": "P4/mbm", "share_of_atoms": 0.417, "formation_energy_eV_per_atom": -0.66, "structure_is_from": "the Materials Project"}, {"formula": "YWB3", "space_group": "P2_1/m", "share_of_atoms": 0.417, "formation_energy_eV_per_atom": -0.61, "structure_is_from": "OQMD"}, {"formula": "WB", "space_group": "I4_1/amd", "share_of_atoms": 0.167, "formation_energy_eV_per_atom": -0.379, "structure_is_from": "the Materials Project"}], "energy_above_that_mixture_meV_per_atom": -44}, "notes_on_the_results": {"notes": ["With a gap as narrow as this crystal's, r²SCAN can put the wrong valley lowest, as it does in Ge.", "The formation energy is relative to hcp Y (ferromagnetic in r²SCAN, unlike the real metal; the moments lower it by about 40 meV per atom), bcc W and α-rhombohedral B.", "The relaxed crystal is itself among the listed phases, one from the Materials Project, and the Materials Project or the COD lists a sample in its space group.", "No moments survive from a start with parallel spins.", "The band gap is indirect, from the zone-boundary point k = (0.5, 0, 0) to a point near k = (0.38, 0, 0.1). At their nearest, the two edges' k-points lie 0.22 Å⁻¹ apart. The least direct gap lies at a point near k = (0.33, 0, 0). Here k is in the reciprocal axes of the conventional cell."]}, "run_times": {"relaxation_and_ground_state": ["r²SCAN single point, 2 runs (24 atoms): 7 s (60 k-points) and 57 s (32 k-points, spin-polarised) on 4 vCPUs (AMD EPYC).", "r²SCAN single point, 2 runs (24 atoms): 4 s (162 k-points) and 9 s (192 k-points) on 16 vCPUs (AMD EPYC).", "r²SCAN relaxation (24 atoms, 72 k-points, 7 steps): 75 s on 16 vCPUs (AMD EPYC).", "r²SCAN single point with band energies, 3 runs (24 atoms, 135 k-points): from 4 s (bands at 17 k-points) to 16 s (bands at 128 k-points) on 16 vCPUs (AMD EPYC), summing to 25 s.", "r²SCAN+SOC single point with band energies (24 atoms, 60 k-points, bands at 14 k-points): 32 s on 16 vCPUs (AMD EPYC).", "Together these used 43 vCPU-minutes."]}}